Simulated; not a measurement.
{"formula": "Ni2Co3Te3O16", "space_group": "Cm", "property": "band gap and magnetic moments under pressure", "method": {"name": "r²SCAN+U (U = 2.4 eV on Ni and 2.3 eV on Co), from cells of slightly less and more volume with the shape and atoms relaxed, at 0 K", "program": "dft", "known_error": "In our tests of r²SCAN on nine mostly stiff crystals without moments, the gap's dE/d ln V was on average 1.0 eV from the measured one and its dE/dP 7 meV per GPa, though a soft crystal's error per GPa can be many times that, and those tests say nothing of a magnet's slopes."}, "notes": ["The slopes leave out spin–orbit coupling, which can change them.", "The remaining notes are on the crystal's structure and ground state.", "In our tests on oxides, the gap in r²SCAN with a U missed measured ones by 0.5 eV on average, and was about as often too wide as too narrow.", "r²SCAN+U can choose the wrong magnetic order, or give one to a crystal that really has none."], "caution": "The crystal's structure or ground state is in some doubt; see the notes after the results.", "values": {"gap_slope_with_pressure_meV_per_GPa": 12.3, "gap_slope_with_log_volume_eV": -1.26, "least_direct_gap_slope_with_log_volume_eV": -1.16, "log_moment_slope_with_log_volume": 0.44, "hydrostatic_bulk_modulus_GPa": 102}, "structure": {"cell": {"a": 10.228, "b": 5.91, "c": 9.033, "beta": 90.56}, "sites": [["Ni", "2a", 0, 0, 0], ["Ni", "2a", 0.323, 0, 0.5148], ["Co", "2a", 0.4827, 0, 0.227], ["Co", "4b", 0.065, 0.2487, 0.7269], ["Te", "2a", 0.8153, 0, 0.7287], ["Te", "4b", 0.2332, 0.2489, 0.2321], ["O", "2a", 0.1289, 0, 0.8317], ["O", "2a", 0.1639, 0, 0.3572], ["O", "2a", 0.3037, 0, 0.1091], ["O", "2a", 0.4927, 0, 0.6306], ["O", "2a", 0.6487, 0, 0.8363], ["O", "2a", 0.6591, 0, 0.3463], ["O", "2a", 0.8134, 0, 0.1174], ["O", "2a", 0.9818, 0, 0.6167], ["O", "4b", 0.0784, 0.2531, 0.1202], ["O", "4b", 0.2268, 0.2594, 0.6227], ["O", "4b", 0.3825, 0.2302, 0.3533], ["O", "4b", 0.4145, 0.2774, 0.8463]], "relaxed_in": "r²SCAN+U (U = 2.4 eV on Ni and 2.3 eV on Co)", "starting_structure": "a calculated one from the Alexandria database"}, "ground_state": {"method": "r²SCAN+U", "program": "dft", "energy_above_hull_meV_per_atom": 160, "band_gap_eV": 0.39, "band_gap_with_spin_orbit_eV": 0.39, "magnetic_order": "ferrimagnetic"}, "notes_on_the_results": {"notes": ["With 1% less and more volume (steps of 0.01 in ln V), and the shape and atoms relaxed, in the same magnetic order, the pressure changes by +1.05 and −1.00 GPa, which is a bulk modulus of 102 GPa. Each 1% of volume changes a by 0.21%, b by 0.16% and c by 0.62%, and the angles too.", "The r²SCAN+U gap changes by +12 meV when squeezed and by −13 meV when stretched, so dE/d ln V is −1.26 eV and dE/dP is 12.3 meV per GPa.", "The least direct gap changes by +11 meV when squeezed and by −12 meV when stretched, so its dE/d ln V is −1.16 eV and its dE/dP is 11.3 meV per GPa.", "The integral of the spin density's size, which is 0.41 μB per atom, changes by −0.44% when squeezed and by +0.45% when stretched, so d ln m/d ln V is 0.44. The net moment doesn't change.", "The remaining notes are on the crystal's structure and ground state.", "The crystal's relaxation began in space group P1 with 24 atoms in the primitive cell, and ended within 0.03 Å of the higher symmetry of space group Cm.", "In rougher runs, whose k-points may differ, another magnetic order lies only 2.1 meV per Ni or Co atom above the one that is given, and has a gap in r²SCAN+U that is about 0.3 eV wider."]}, "run_times": {"this_property": ["r²SCAN+U relaxation in a fixed cell, 7 runs (24 atoms, 128 k-points, spin-polarised): from 60 s (1 step) to 4.8 min (6 steps) on 16 vCPUs (Intel Xeon), summing to 20 min.", "r²SCAN+U single point with band energies, 3 runs (24 atoms, 128 k-points, bands at 59 k-points, spin-polarised): 36 to 73 s each on 16 vCPUs, summing to 2.5 min.", "Together these used 6.0 vCPU-hours."]}}